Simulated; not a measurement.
{"series": "Core levels after adsorption of HfCl4 on bare Cu", "what_changes": "the face", "about": "These values are gathered from the members' own records, and the series may have further members that aren't given here. A pair of members is compared in the methods that have both. The methods disagree on it if two put it in opposite orders, each by more than any stated margin, and it's otherwise too close to tell if one is within that margin. Signs are counted likewise. A percentage is null where the mean size is within the margin. Agreement between methods doesn't show that they're right.", "quantities": [{"quantity": "Hf 4f7/2 binding energy from the Fermi level, in eV", "methods_and_checks": ["Plane-wave PAW DFT in VASP 6.6.1, as the difference of total energies with and without a core hole, corrected on a surface for the hole's periodic images. Each functional takes the same structure, which r²SCAN+rVV10 in our DFT code relaxed, mostly from a learned potential's proposal. Each element's binding energies are tied to one measured line, so the functionals' agreement on their size shows little, and it's their changes between members that test them. The runs have a frozen core, and on our test molecules r²SCAN's 2p shifts of Al, Si, P and S were on average 6 to 7% larger than all-electron PySCF's, by up to 0.6 eV, and some metals' were off by as large a share or more. A small shift whose initial- and final-state parts nearly cancel can be off by a larger one. A member with unlike atoms of an element gives the sort that its note names. Unless the quantity names an element, that atom can be of another element from one member to the next, as the one that binds comes first. Outside metals each face has its own zero, its vacuum level, so a change of binding energy between faces includes that of their potentials, and spectra wouldn't show it as it stands. Members can differ in their site and coverage, and their own records have the known errors."], "members": [{"member": "bare Cu(111)", "note": "4f7/2 of Hf in HfCl4, bonded to 4 Cl, and to 4 Cu of the surface; its sort is unchecked against measurements", "r²SCAN": 15.99, "RPBE": 15.84, "PBEsol": 15.75}, {"member": "bare Cu(100)", "note": "4f7/2 of Hf in HfCl4, bonded to 4 Cl, and to 5 Cu of the surface; its sort is unchecked against measurements", "r²SCAN": 15.95, "RPBE": 15.81, "PBEsol": 15.73}], "agreement": {"margin": 0.1, "all methods": {"on_each_member's_sign": {"agree": 2, "disagree": 0}, "on_each_pair's_order": {"agree": 0, "disagree": 0, "too_close_to_tell": 1}}, "RPBE against r²SCAN": {"on_each_member's_sign": {"agree": 2, "disagree": 0}, "on_each_pair's_order": {"agree": 0, "disagree": 0, "too_close_to_tell": 1}, "mean_difference": -0.145, "mean_absolute_difference_as_percent_of_the_mean_size": 0.9, "mean_absolute_difference_in_changes_between_members_as_percent_of_their_mean_size": null}, "PBEsol against r²SCAN": {"on_each_member's_sign": {"agree": 2, "disagree": 0}, "on_each_pair's_order": {"agree": 0, "disagree": 0, "too_close_to_tell": 1}, "mean_difference": -0.23, "mean_absolute_difference_as_percent_of_the_mean_size": 1.4, "mean_absolute_difference_in_changes_between_members_as_percent_of_their_mean_size": null}}}, {"quantity": "shift from free HfCl4's Hf bonded to 4 Cl, in eV", "methods_and_checks": ["Plane-wave PAW DFT in VASP 6.6.1, as the difference of total energies with and without a core hole, corrected on a surface for the hole's periodic images. Each functional takes the same structure, which r²SCAN+rVV10 in our DFT code relaxed, mostly from a learned potential's proposal. Each element's binding energies are tied to one measured line, so the functionals' agreement on their size shows little, and it's their changes between members that test them. The runs have a frozen core, and on our test molecules r²SCAN's 2p shifts of Al, Si, P and S were on average 6 to 7% larger than all-electron PySCF's, by up to 0.6 eV, and some metals' were off by as large a share or more. A small shift whose initial- and final-state parts nearly cancel can be off by a larger one. A member with unlike atoms of an element gives the sort that its note names. Unless the quantity names an element, that atom can be of another element from one member to the next, as the one that binds comes first. Outside metals each face has its own zero, its vacuum level, so a change of binding energy between faces includes that of their potentials, and spectra wouldn't show it as it stands. Members can differ in their site and coverage, and their own records have the known errors."], "members": [{"member": "bare Cu(111)", "note": "4f7/2 of Hf in HfCl4, bonded to 4 Cl, and to 4 Cu of the surface; counted from free HfCl4's Hf bonded to 4 Cl; its sort is unchecked against measurements", "r²SCAN": -3.43, "RPBE": -3.46, "PBEsol": -3.22}, {"member": "bare Cu(100)", "note": "4f7/2 of Hf in HfCl4, bonded to 4 Cl, and to 5 Cu of the surface; counted from free HfCl4's Hf bonded to 4 Cl; its sort is unchecked against measurements", "r²SCAN": -3.73, "RPBE": -3.73, "PBEsol": -3.48}], "agreement": {"margin": 0.1, "all methods": {"on_each_member's_sign": {"agree": 2, "disagree": 0}, "on_each_pair's_order": {"agree": 1, "disagree": 0}}, "RPBE against r²SCAN": {"on_each_member's_sign": {"agree": 2, "disagree": 0}, "on_each_pair's_order": {"agree": 1, "disagree": 0}, "mean_difference": -0.015, "mean_absolute_difference_as_percent_of_the_mean_size": 0.4, "mean_absolute_difference_in_changes_between_members_as_percent_of_their_mean_size": 10.0}, "PBEsol against r²SCAN": {"on_each_member's_sign": {"agree": 2, "disagree": 0}, "on_each_pair's_order": {"agree": 1, "disagree": 0}, "mean_difference": 0.23, "mean_absolute_difference_as_percent_of_the_mean_size": 6.4, "mean_absolute_difference_in_changes_between_members_as_percent_of_their_mean_size": 13.3}}}, {"quantity": "Cl 2p3/2 binding energy from the Fermi level, in eV", "methods_and_checks": ["Plane-wave PAW DFT in VASP 6.6.1, as the difference of total energies with and without a core hole, corrected on a surface for the hole's periodic images. Each functional takes the same structure, which r²SCAN+rVV10 in our DFT code relaxed, mostly from a learned potential's proposal. Each element's binding energies are tied to one measured line, so the functionals' agreement on their size shows little, and it's their changes between members that test them. The runs have a frozen core, and on our test molecules r²SCAN's 2p shifts of Al, Si, P and S were on average 6 to 7% larger than all-electron PySCF's, by up to 0.6 eV, and some metals' were off by as large a share or more. A small shift whose initial- and final-state parts nearly cancel can be off by a larger one. A member with unlike atoms of an element gives the sort that its note names. Unless the quantity names an element, that atom can be of another element from one member to the next, as the one that binds comes first. Outside metals each face has its own zero, its vacuum level, so a change of binding energy between faces includes that of their potentials, and spectra wouldn't show it as it stands. Members can differ in their site and coverage, and their own records have the known errors."], "members": [{"member": "bare Cu(111)", "note": "2p3/2 of Cl in HfCl4, bonded to Hf, and to Cu of the surface; its sort is unchecked against measurements", "r²SCAN": 198.51, "RPBE": 198.54, "PBEsol": 198.53}, {"member": "bare Cu(100)", "note": "2p3/2 of Cl in HfCl4, bonded to Hf, and to Cu of the surface; its sort is unchecked against measurements", "r²SCAN": 198.74, "RPBE": 198.75, "PBEsol": 198.73}], "agreement": {"margin": 0.1, "all methods": {"on_each_member's_sign": {"agree": 2, "disagree": 0}, "on_each_pair's_order": {"agree": 1, "disagree": 0}}, "RPBE against r²SCAN": {"on_each_member's_sign": {"agree": 2, "disagree": 0}, "on_each_pair's_order": {"agree": 1, "disagree": 0}, "mean_difference": 0.02, "mean_absolute_difference_as_percent_of_the_mean_size": 0.0, "mean_absolute_difference_in_changes_between_members_as_percent_of_their_mean_size": 8.7}, "PBEsol against r²SCAN": {"on_each_member's_sign": {"agree": 2, "disagree": 0}, "on_each_pair's_order": {"agree": 1, "disagree": 0}, "mean_difference": 0.005, "mean_absolute_difference_as_percent_of_the_mean_size": 0.0, "mean_absolute_difference_in_changes_between_members_as_percent_of_their_mean_size": 13.0}}}, {"quantity": "shift from free HfCl4's Cl bonded to Hf, in eV", "methods_and_checks": ["Plane-wave PAW DFT in VASP 6.6.1, as the difference of total energies with and without a core hole, corrected on a surface for the hole's periodic images. Each functional takes the same structure, which r²SCAN+rVV10 in our DFT code relaxed, mostly from a learned potential's proposal. Each element's binding energies are tied to one measured line, so the functionals' agreement on their size shows little, and it's their changes between members that test them. The runs have a frozen core, and on our test molecules r²SCAN's 2p shifts of Al, Si, P and S were on average 6 to 7% larger than all-electron PySCF's, by up to 0.6 eV, and some metals' were off by as large a share or more. A small shift whose initial- and final-state parts nearly cancel can be off by a larger one. A member with unlike atoms of an element gives the sort that its note names. Unless the quantity names an element, that atom can be of another element from one member to the next, as the one that binds comes first. Outside metals each face has its own zero, its vacuum level, so a change of binding energy between faces includes that of their potentials, and spectra wouldn't show it as it stands. Members can differ in their site and coverage, and their own records have the known errors."], "members": [{"member": "bare Cu(111)", "note": "2p3/2 of Cl in HfCl4, bonded to Hf, and to Cu of the surface; counted from free HfCl4's Cl bonded to Hf; its sort is unchecked against measurements", "r²SCAN": -2.77, "RPBE": -2.87, "PBEsol": -2.69}, {"member": "bare Cu(100)", "note": "2p3/2 of Cl in HfCl4, bonded to Hf, and to Cu of the surface; counted from free HfCl4's Cl bonded to Hf; its sort is unchecked against measurements", "r²SCAN": -2.8, "RPBE": -2.9, "PBEsol": -2.72}], "agreement": {"margin": 0.1, "all methods": {"on_each_member's_sign": {"agree": 2, "disagree": 0}, "on_each_pair's_order": {"agree": 0, "disagree": 0, "too_close_to_tell": 1}}, "RPBE against r²SCAN": {"on_each_member's_sign": {"agree": 2, "disagree": 0}, "on_each_pair's_order": {"agree": 0, "disagree": 0, "too_close_to_tell": 1}, "mean_difference": -0.1, "mean_absolute_difference_as_percent_of_the_mean_size": 3.6, "mean_absolute_difference_in_changes_between_members_as_percent_of_their_mean_size": null}, "PBEsol against r²SCAN": {"on_each_member's_sign": {"agree": 2, "disagree": 0}, "on_each_pair's_order": {"agree": 0, "disagree": 0, "too_close_to_tell": 1}, "mean_difference": 0.08, "mean_absolute_difference_as_percent_of_the_mean_size": 2.9, "mean_absolute_difference_in_changes_between_members_as_percent_of_their_mean_size": null}}}, {"quantity": "shift from the substrate's own line, of a surface atom that the species has changed, in eV", "methods_and_checks": ["Plane-wave PAW DFT in VASP 6.6.1, as the difference of total energies with and without a core hole, corrected on a surface for the hole's periodic images. Each functional takes the same structure, which r²SCAN+rVV10 in our DFT code relaxed, mostly from a learned potential's proposal. Each element's binding energies are tied to one measured line, so the functionals' agreement on their size shows little, and it's their changes between members that test them. The runs have a frozen core, and on our test molecules r²SCAN's 2p shifts of Al, Si, P and S were on average 6 to 7% larger than all-electron PySCF's, by up to 0.6 eV, and some metals' were off by as large a share or more. A small shift whose initial- and final-state parts nearly cancel can be off by a larger one. A member with unlike atoms of an element gives the sort that its note names. Unless the quantity names an element, that atom can be of another element from one member to the next, as the one that binds comes first. Outside metals each face has its own zero, its vacuum level, so a change of binding energy between faces includes that of their potentials, and spectra wouldn't show it as it stands. Members can differ in their site and coverage, and their own records have the known errors."], "members": [{"member": "bare Cu(111)", "note": "2p3/2 of surface Cu bonded to 9 Cu, and to Cl and Hf of the species; its sort is unchecked against measurements", "r²SCAN": -0.18, "RPBE": -0.19, "PBEsol": -0.18}, {"member": "bare Cu(100)", "note": "2p3/2 of surface Cu bonded to 8 Cu, and to Cl and Hf of the species; its sort is unchecked against measurements", "r²SCAN": -0.3, "RPBE": -0.31, "PBEsol": -0.31}], "agreement": {"margin": 0.1, "all methods": {"on_each_member's_sign": {"agree": 2, "disagree": 0}, "on_each_pair's_order": {"agree": 1, "disagree": 0}}, "RPBE against r²SCAN": {"on_each_member's_sign": {"agree": 2, "disagree": 0}, "on_each_pair's_order": {"agree": 1, "disagree": 0}, "mean_difference": -0.01, "mean_absolute_difference_as_percent_of_the_mean_size": 4.2, "mean_absolute_difference_in_changes_between_members_as_percent_of_their_mean_size": 0.0}, "PBEsol against r²SCAN": {"on_each_member's_sign": {"agree": 2, "disagree": 0}, "on_each_pair's_order": {"agree": 1, "disagree": 0}, "mean_difference": -0.005, "mean_absolute_difference_as_percent_of_the_mean_size": 2.1, "mean_absolute_difference_in_changes_between_members_as_percent_of_their_mean_size": 8.3}}}]}